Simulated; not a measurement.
{"formula": "NaIO2F2", "space_group": "Cmcm", "property": "lattice thermal conductivity", "of": {"temperature_K": 300}, "method": {"name": "the phonons' Boltzmann equation with three-phonon, four-phonon and isotope scattering, and wave-like tunnelling between branches, on forces from r²SCAN", "program": "The DFT code, phono3py 4.13 and FourPhonon 1.3, with our own scripts for the force constants", "known_error": "In our test of r²SCAN near 300 K on 7 crystals with such strongly damped phonons, it was typically a factor of 1.4 from the measured value, and mostly too low."}, "notes": ["The conductivity is a mean over directions, for the perfect lattice as it is at 0 K, whether or not that survives to this temperature.", "The force constants were fitted to the forces in 118 randomly displaced supercells, with Born charges found by perturbation theory with r²SCAN.", "The strongest bonds set the cubic forces' share, which says little of a loosely held atom.", "The carriers' medians are weighted by the heat that each mode carries, and that of the free path needn't be the product of the other two. These medians follow whichever modes still carry the heat, so more scattering can raise them.", "Branches are counted from the lowest at each wavevector.", "The phonons' mesh has 686 wavevectors, and a listed mode's share of the heat is that of all its equivalent wavevectors together. The modes nearest Γ also stand for the longer waves that the mesh misses, so their shares, and those of the lowest frequencies, depend on the mesh. The four-phonon rates are sampled at random, so the lifetime and share of a mode that is scattered mostly that way can be far off.", "Tunnelling between branches is in the conductivity, and is left out of the shares of the heat and of the medians.", "Wavevectors q are in the reciprocal axes of the conventional cell.", "The values leave out spin–orbit coupling.", "The remaining notes are on the crystal's structure and ground state.", "The gap of a halide in r²SCAN is typically 25 to 35% too narrow, by our tests."], "caution": "Some of these results are doubtful; see the notes after them.", "values": {"conductivity_W_per_m_K": 1.6, "conductivity_by_axis_W_per_m_K": {"a": 1.7, "b": 1.1, "c": 1.9}, "isotopically_pure_conductivity_W_per_m_K": 1.6, "conductivity_in_100_nm_grains_W_per_m_K": 1.4, "conductivity_by_axis_within_one_100_nm_grain_W_per_m_K": {"a": 1.6, "b": 0.97, "c": 1.7}, "frequency_below_which_heat_is_carried_in_100_nm_grains_cm-1": {"50%": 52, "90%": 273}, "percent_of_heat_by_the_lowest_three_branches_in_100_nm_grains": 58, "lattice_thermal_diffusivity_mm2_per_s": 0.71, "isochoric_heat_capacity_MJ_per_m3_K": 2.21, "heat_carriers": {"median_free_path_nm": 6.0, "median_speed_km_per_s": 2.0, "median_lifetime_ps": 2.7, "percent_of_heat_capacity_that_carries_half_the_heat": 2.6}, "frequency_below_which_heat_is_carried_cm-1": {"50%": 47, "90%": 237}, "percent_of_heat_by_frequency_cm-1": {"0 to 50": 53, "50 to 100": 27, "100 to 150": 4, "150 to 200": 5, "200 to 250": 2, "250 to 300": 1, "300 to 350": 0, "350 to 400": 2, "400 to 450": 2, "over 450": 5}, "percent_of_heat_by_branch": {"1": 26, "2": 22, "3": 14, "4": 5, "5": 4, "6": 2, "7 to 36": 27}, "modes_that_carry_the_most_heat": [{"branch": 3, "at": "q = (0, 0, 1/7)", "equivalent_wavevectors": 2, "frequency_cm-1": 27, "speed_km_per_s": 4.1, "lifetime_ps": 12, "percent_of_heat": 1.9}, {"branch": 3, "at": "q = (0, 1/7, 1/7)", "equivalent_wavevectors": 4, "frequency_cm-1": 34, "speed_km_per_s": 3.6, "lifetime_ps": 7.4, "percent_of_heat": 1.6}, {"branch": 2, "at": "q = (0, 1/7, 0)", "equivalent_wavevectors": 2, "frequency_cm-1": 14, "speed_km_per_s": 2.0, "lifetime_ps": 38, "percent_of_heat": 1.5}, {"branch": 3, "at": "q = (1/7, 1/7, 0)", "equivalent_wavevectors": 4, "frequency_cm-1": 30, "speed_km_per_s": 4.0, "lifetime_ps": 5.6, "percent_of_heat": 1.5}, {"branch": 1, "at": "q = (0, 0, 1/7)", "equivalent_wavevectors": 2, "frequency_cm-1": 12, "speed_km_per_s": 2.0, "lifetime_ps": 36, "percent_of_heat": 1.4}, {"branch": 2, "at": "q = (1/7, 1/7, 0)", "equivalent_wavevectors": 4, "frequency_cm-1": 25, "speed_km_per_s": 3.2, "lifetime_ps": 7.2, "percent_of_heat": 1.2}, {"branch": 2, "at": "q = (1/7, 0, 1/7)", "equivalent_wavevectors": 4, "frequency_cm-1": 23, "speed_km_per_s": 2.3, "lifetime_ps": 14, "percent_of_heat": 1.2}, {"branch": 3, "at": "q = (0, 1/7, 0)", "equivalent_wavevectors": 2, "frequency_cm-1": 25, "speed_km_per_s": 3.8, "lifetime_ps": 9.0, "percent_of_heat": 1.2}], "heat_capacity_weighted_anharmonic_linewidth_percent_of_frequency": 7.6, "that_linewidth_without_four_phonon_scattering_percent": 5.0, "cubic_forces_at_classical_thermal_displacements_percent_of_harmonic": 17, "four_phonon_percent_of_heat_carrying_phonons_scattering": 33, "tunnelling_percent_of_conductivity": 20}, "structure": {"cell": {"a": 6.965, "b": 7.29, "c": 7.343}, "sites": [["Na", "4a", 0, 0, 0], ["I", "4c", 0, 0.464, 0.25], ["O", "8f", 0, 0.3112, 0.0606], ["F", "8g", 0.2073, 0.9642, 0.25]], "relaxed_in": "r²SCAN", "starting_structure": "a measured one from the Crystallography Open Database"}, "ground_state": {"method": "r²SCAN", "program": "dft", "energy_above_hull_meV_per_atom": 0, "magnetic_order": "none"}, "notes_on_the_results": {"notes": ["The conductivity would be 60% higher without four-phonon scattering, and 1% lower in the relaxation-time approximation.", "Our own correction for the longest sound waves, which phono3py's mesh samples poorly, gives 7% of the conductivity.", "The grains' walls are taken to scatter every phonon. The conductivity in grains includes 0.31 W/(m K) of tunnelling, which was calculated again with the walls' scattering added to the modes' widths. The values by axis within one grain include tunnelling.", "Tunnelling isn't calculated again for the mean values without four-phonon scattering and with one isotope of each element, but is held at 0.31 W/(m K).", "By the fitted force constants, the lowest optical mode at Γ is 42 cm⁻¹, with 69% of its kinetic energy on F and 29% on O; and the lowest mode of the waves that double the cell, at the zone-boundary point q = (1, 0, 0), is 27 cm⁻¹, moving the atoms mostly along a, with 59% of its kinetic energy on I and 27% on F. Under 40 cm⁻¹ the fit can be off by tens of cm⁻¹, and can hide a weak instability. A mode can be low because its atoms are heavy, so these shares needn't show which atom is held most loosely.", "At 300 K its phonons are strongly damped. Heat then also shifts their frequencies, which is left out, and can change the value by a third or more.", "A separate calculation of its harmonic spectrum, by frozen waves, found no imaginary mode at its own wavevectors."]}, "run_times": {"this_property": ["Drawing of randomly displaced supercells: 1 s on 4 vCPUs (Intel Xeon).", "r²SCAN single point, 56 runs: from 11 s (36 atoms, 6 k-points) to 29 s (48 atoms, 6 k-points) on 4 vCPUs (AMD EPYC), summing to 17 min.", "r²SCAN single point, 66 runs: from 7 s (48 atoms, 2×2×2 k-mesh) to 17 s (60 atoms, 2×2×2 k-mesh) on 16 vCPUs (AMD EPYC), summing to 13 min.", "r²SCAN DFPT permittivity and Born charges with their ground state (12 atoms, 75 k-points, further k-points of its own for the field's response): 9 s on 16 vCPUs (AMD EPYC).", "phono3py and FourPhonon, phonon Boltzmann transport with three-phonon scattering and randomly sampled four-phonon processes, after a fit of force constants to given forces (12 atoms, 686 three-phonon q-points): 3.6 min on 16 vCPUs (Intel Xeon).", "Together these used 5.5 vCPU-hours."]}}